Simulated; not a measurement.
{"series": "Li in place of Zn at the dislocations of ZnS", "what_changes": "the dislocation", "about": "These values are gathered from the members' own records, and the series may have further members that aren't given here. A pair of members is compared in the methods that have both. The methods disagree on it if two put it in opposite orders, each by more than any stated margin, and it's otherwise too close to tell if one is within that margin. Signs are counted likewise. A percentage is null where the mean size is within the margin. Agreement between methods doesn't show that they're right.", "quantities": [{"quantity": "the binding energy at the best place found, with the Fermi level at mid-gap unless a note says otherwise, in eV (positive for attraction)", "methods_and_checks": ["Plane-wave PAW DFT, on periodic arrays of dislocations 1 to 4 nm apart. r²SCAN relaxed the structures, and the other methods are single points. This kind of calculation missed its small check against measurements. In Si, r²SCAN binds neutral O 44% and neutral B 90% more strongly than measured, and neutral Au 53% more weakly, though measurements average over sites. A weaker check of sites, mostly against images of nitride alloys, passed with 9 of 10: in eight cases in GaN, AlN and diamond (four from one experiment) r²SCAN puts the solute on the observed side of the core, as its size alone would, and in GaN it picks the dislocation that gathers more Al, but not the one that gathers more Mg. Binding energies in other hosts, and the charge levels, are unchecked."], "members": [{"member": "30° Shockley partial (S core)", "note": "Its charge is +1 at the core and −1 in the perfect crystal. Its record lists doubts.", "dielectric-dependent r²SCAN hybrid": -0.1}, {"member": "30° Shockley partial (Zn core)", "note": "Its charge is −1 at the core and −1 in the perfect crystal. Its record lists doubts."}, {"member": "perfect screw dislocation (shuffle set)", "note": "Its charge is −1 at the core and −1 in the perfect crystal.", "r²SCAN": 0.47, "HSE06": 0.44, "dielectric-dependent r²SCAN hybrid": 0.47}]}]}